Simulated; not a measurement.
{"material": "amorphous Y₂O₃ on Si₃Ge", "family": "amorphous insulators on silicon, germanium and other cubic channels", "design": {"channel": "Si3Ge", "host": "Y", "guest": null, "share": 0.3, "nitrogen": 0}, "what": "band alignment of amorphous Y₂O₃ and Si₃Ge(001), as the mean of 10 stacks", "method": "A stack is periodic, with two abrupt interfaces on Si₃Ge(001), and has no native oxide, interlayer, hydrogen or fixed charge. The insulator has just enough extra anions to take the electrons of the faces' cut bonds. The channel is an unstrained, ordered cell of eight atoms, and not a random alloy. The insulator was melted and quenched between the faces by the learned potential PET-MAD, with every mass set to 25 u, under restraints that keep the channel whole, its back bonds free of anions, the anions apart and the film unpolarised. Then r²SCAN relaxed it for up to about eight steps at one k-point, with the channel's inner planes held, and lined up the two sides by the potentials at their atoms. The insulator's edges are medians over 6 cells of the glass alone, which PET-MAD quenched and r²SCAN relaxed. They are from PBE0 with 1/ε∞ of exact exchange, in one snapshot of PET-MAD's zero-point and 300 K vibrations. The channel's edges are HSE06's at r²SCAN's lattice, with the valence edge raised as spin–orbit coupling raises r²SCAN's. The code is our DFT code, but for the channel's lattice and spin–orbit shift and the glass's ε∞, which are VASP's. The optical permittivity is from r²SCAN in VASP.", "check_against_measurements": {"summary": "This method failed its check, against internal photoemission from one group on 12 channels and photoemission from seven groups on silicon. Between channels, a change in the insulator's conduction edge over the channel's valence edge was 0.68 eV off (root mean square), where 0.5 was allowed and predicting no change gives 0.70. A change of insulator was 0.69 eV off for electrons, against 0.64, and 0.87 for holes, against 0.92. Without silica, both were about twice as far off as predicting no change. Against internal photoemission, the conduction edges of insulators other than silica lay 0.5 eV too low on silicon, on average, and 0.5 eV too high on germanium. Barriers for holes were 0.7 eV too high on average, and Al₂O₃'s and HfO₂'s on silicon 0.9 to 2.3 eV too high. Nine of the alloy channels weren't compared, SiGe among them. The channel's gap, which the barrier for electrons subtracts, is unchecked, as are the density, the permittivity and the bonds.", "properties": {}}, "caveats": ["The potential feels no long-range field, and it sets where the ions near the interface end up, and so the interface's dipole. Melting eight pairs again in r²SCAN moved their mean barriers by up to 0.7 eV, and the standard errors leave that out.", "A stack has a gap if r²SCAN gives it over 0.3 eV at its one k-point. The others are averaged in, and the mean is unsound if they are the majority.", "By our own rule, a cell is partly crystallised if its cations' strongest Bragg peak is over half a perfect crystal's. Glassy ones have 0.15 to 0.4 of it, and some lie between.", "The hybrid's gaps of these glasses can miss those of real films by about 2 eV either way. Silica's is 9.9 eV against a measured 8.9 (Afanas'ev and Stesmans, 2000)."], "against_photoemission": "This very pair wasn't compared. In the check's Y₂O₃ on Si, the insulator's conduction edge over the channel's valence edge is 0.13 eV below the median of 2 series of measurements (whose values span 0.4 eV), and the barrier for holes is 0.14 eV below the median of 2 series of measurements (whose values span 0.8 eV). This design may miss by another amount.", "percent_of_stacks_with_a_gap": 100.0, "channel_gap_ev": 0.915, "values": {"electron_barrier_ev": 1.724, "hole_barrier_ev": 2.824, "insulator_gap_ev": 5.463, "density_g_cm3": 4.997, "optical_permittivity": 3.81}, "standard_errors_of_sampling": {"electron_barrier_ev": 0.104, "hole_barrier_ev": 0.089, "insulator_gap_ev": 0.091, "density_g_cm3": 0.03, "optical_permittivity": 0.018}, "standard_deviation_between_stacks_ev": 0.263, "with_the_glass_edges_from": {"r2scan": {"electron_barrier_ev": 1.061, "hole_barrier_ev": 1.784}, "hse06": {"electron_barrier_ev": 1.331, "hole_barrier_ev": 2.508}, "dielectric_dependent_pbe0_at_rest": {"electron_barrier_ev": 1.709, "hole_barrier_ev": 2.984}}, "partly_crystallised_but_counted_with_the_rest": {"stacks": "3 of 10", "cells_of_the_glass": "3 of 6"}, "definitions": "The barrier for holes is the channel's valence edge less the insulator's, and that for electrons is the insulator's conduction edge less the channel's. By our own rule, the glass's valence edge passes over one filled level for every 20 anions, which in oxides usually puts it 0.2 to 0.7 eV under the highest, and with nitrogen can put it further. Its conduction edge passes over up to as many empty levels that are spread over fewer than ten atoms.", "run_times": ["r²SCAN and HSE06 on the channel's crystal in our DFT code (8 atoms): 120 s on 16 vCPUs (Intel Xeon).", "melt, quench and vibrations of the glass with PET-MAD, 6 runs (100 atoms): 794 to 1,457 s each on 4 vCPUs (AMD EPYC, Intel Xeon).", "r²SCAN relaxation of the glass in our DFT code, 6 runs (100 atoms): 71 to 793 s each on 16 vCPUs (AMD EPYC, Intel Xeon).", "levels of the glass in our DFT code, once with HSE06 and twice with dielectric-dependent PBE0, 6 runs (100 atoms): 268 to 374 s each on 16 vCPUs (AMD EPYC, Intel Xeon).", "melt and quench of the insulator on the channel with PET-MAD, 10 runs (214 atoms): 594 to 1,155 s each on 16 vCPUs (AMD EPYC, Intel Xeon).", "r²SCAN relaxation of the stack in our DFT code, 10 runs (214 atoms): 124 to 294 s each on 16 vCPUs (AMD EPYC, Intel Xeon)."]}